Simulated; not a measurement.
{"film": "amorphous InGaZnO₄ of low density (4.75 g/cm³)", "defect": "one H in an oxygen vacancy", "method": "Plane-wave PAW DFT in VASP 6.6.1, with the potentials In_d, Ga_d_GW, Zn, O and H, at 450 eV, in a periodic amorphous cell of about 72 metal atoms, made self-consistent at the one k-point (¼, ¼, ¼). Each run begins with a rough one in PBEsol, which in a charged cell gives a BRMIX warning, as it starts from neutral atoms. Every run is a single point at a structure that r²SCAN relaxed in our DFT code, in a cell that a learned potential had quenched. A defect's structure is a minimum from a search about one site. It needn't be the lowest there, nor its charge the stable one. The cell has one defect for about 100 O, and a uniform background cancels any charge. Its O are matched to the perfect film's by the least movement, which also names any vacant site, and a distance from the defect is from the nearest of that site and its H. r²SCAN and LAK are meta-GGAs, and HSE06 is a screened hybrid. A quadrupole coupling, as NMR sees it, is C_Q = eQV_zz/h, where V_zz is the largest principal value in size of the electric field gradient at the nucleus, with the atoms at rest and no spin. η is that tensor's asymmetry, from 0 to 1, and near 1 the sign of C_Q means little. Q is 2.85783 for ²H, −25.58 for ¹⁷O, 772 for ¹¹⁵In, 107 for ⁷¹Ga and 122 for ⁶⁷Zn, in mb (Pyykkö, Mol. Phys. 116, 1328, 2018), the last good to 8%. The cores are frozen, so their polarisation is left out. The atoms described are any H, any hydroxyl's O, the nearest metal to any H on metal and, where electrons are trapped, the nearby metal or pair of metals whose spheres gain most s electrons in r²SCAN. Beside an H, those must also match the metals that hold the electrons in our DFT code. If that leaves no O or no metal, the most changed one is added, which is that within 4 Å whose 1s level the defect moves most, up or down. In, Ga and Zn count as bonded to O within 2.65, 2.35 and 2.5 Å, and to H within 2.45, 2.2 and 2.25, and H to O within 1.3.", "film's_making": "The film is modelled by 8 cubic, periodic and stoichiometric cells of 168 atoms, with no surface and no hydrogen of their own. A learned potential cooled each from a melt, at 10 K/ps from 1,900 to 700 K, in a swollen box that it then released, which left it less dense, with wider voids. r²SCAN relaxed the cells to zero pressure, though a cube keeps a shear stress of about 1 GPa, and aged them: it put a vacancy (neutral, and +2) or a proton at each O, or a hydride beside each metal atom, relaxed, undid that and relaxed again, and kept any form that was over 0.04 eV lower with no O–O or metal–metal bond. A wider search can still find lower ones. A sputtered or ALD film isn't made so, and its structure may differ.", "known_errors": "Against PySCF's r²SCAN with all electrons in 11 small molecules, the gradients at In, Ga and Zn were on average 10 to 12% too small with the usual potentials, and 2 to 4% with semicore ones, which free the next s and p shells. With either they were about 4% too small at O, and 3% too large at H. In four cells of amorphous InGaZnO₄, semicore potentials raised In's by 10%, Ga's by 9% and Zn's by 4%. No value here is corrected for that. In five defects' cells with the usual potentials, a cutoff of 600 eV or four k-points moved an element's in r²SCAN by under 1% on average. No larger cell was tried, and no second code has repeated a film.", "lab_check": "Against seven measured couplings of Zn, Ga and O in crystalline oxides and hydroxides, r²SCAN's median miss was 20%, which misses our bar of 15%, LAK's 20% and HSE06's 18%. r²SCAN's were 20 to 26% too small at three Ga, 43% at the one Zn, and up to 17% too large at three O. With semicore potentials, which we tried afterwards, its median miss was 18%. We found none at In or H, or in a film.", "series": "Quadrupole couplings: single H atoms in oxygen vacancies in amorphous InGaZnO₄ of low density (4.75 g/cm³)", "cell": {"name": "cell 6, site 84", "atoms_with_no_defect": "In24 Ga24 Zn24 O96", "side_Å": 13.84, "film's_density_g/cm³": 4.75}, "charge": "+1", "hydrogen_is": "H on metal", "metals_about_the_vacant_site_in_the_perfect_film": "InGa2Zn", "atoms_within_4_Å_of_the_defect_or_described_below,_by_their_numbers_in_this_cell,_xyz_in_Å": "the vacant site: 0.02 0.31 -0.30; H 167: 0.00 0.00 0.00; Ga 35: -1.14 -0.83 0.72; Ga 28: 1.61 -0.43 -1.63; In 14: 1.49 1.70 0.87; O 158: 0.53 0.58 -2.59; Zn 61: -1.85 1.97 -0.12; O 81: -0.50 2.25 1.37; O 115: 2.65 0.31 -0.19; O 159: -2.51 0.47 0.98; O 166: 0.91 -2.19 -1.45; O 103: -0.63 -1.51 2.33; O 140: -1.85 -2.20 -0.25; O 142: 1.39 2.81 -1.02; Ga 26: 0.24 2.34 -2.43; O 100: 1.79 0.38 2.58; O 83: -1.46 2.82 -1.82; Zn 58: -0.27 -3.38 -0.53; Ga 25: 0.45 -0.55 3.46; In 8: -1.83 1.55 2.95; O 144: 0.81 -3.68 1.12", "nuclei": [{"nucleus": "²H of atom 167", "is": "an H on metal", "neighbours_(and_how_many_O_each_metal_has)": "Ga at 1.58 Å (3 O), In at 2.43 Å (5 O); nearest O at 2.68 and 2.68 Å", "C_Q_MHz": {"r²SCAN": 0.076, "LAK": 0.079, "HSE06": 0.077}, "η": {"r²SCAN": 0.13, "LAK": 0.14, "HSE06": 0.13}}, {"nucleus": "¹⁷O of atom 115", "is": "the most changed O within 4 Å", "neighbours_(and_how_many_O_each_metal_has)": "Ga at 1.86 Å (4 O), Ga at 1.92 Å (4 O), In at 2.10 Å (5 O)", "from_the_defect_Å": 2.63, "in_the_perfect_film": "Ga at 1.83 Å (4 O), Ga at 1.96 Å (5 O), In at 2.10 Å (6 O)", "moved_from_there_Å": 0.12, "in_the_perfect_film_in_r²SCAN": {"C_Q_MHz": 4.65, "η": 0.64}, "C_Q_MHz": {"r²SCAN": 5.63, "LAK": 5.18, "HSE06": 5.85}, "η": {"r²SCAN": 0.48, "LAK": 0.51, "HSE06": 0.46}}, {"nucleus": "⁷¹Ga of atom 35", "is": "the nearest metal to an H on metal", "neighbours": "O at 1.82, 1.82 and 1.91 Å; H at 1.58 Å; nearest metal Zn at 2.96 Å", "from_the_defect_Å": 1.58, "in_the_perfect_film": "O at 1.82, 1.83, 1.84 and 1.91 Å; nearest metal Zn at 2.86 Å", "moved_from_there_Å": 0.11, "in_the_perfect_film_in_r²SCAN": {"C_Q_MHz": 16.8, "η": 0.42}, "C_Q_MHz": {"r²SCAN": 17.2, "LAK": 17.1, "HSE06": 17.6}, "η": {"r²SCAN": 0.58, "LAK": 0.56, "HSE06": 0.55}}], "other_atoms_within_4_Å": {"columns": "the atom (and its neighbours), its distance from the defect in Å, C_Q in MHz in the perfect film in r²SCAN, the same here in r²SCAN, LAK and HSE06, and η here in r²SCAN", "rows": ["Ga 28 (4 O, was 5 O) 2.20 -10.4 -27.0 -27.0 -28.1 0.63", "In 14 (5 O and 1 H, was 6 O) 2.34 -159 201 198 210 0.95", "O 158 (Ga2, was Ga2Zn) 2.36 4.85 -5.78 -5.42 -5.98 0.38", "Zn 61 (4 O, was 5 O) 2.51 -21.5 -21.9 -22.0 -23.1 0.55", "O 81 (In3Zn) 2.61 1.74 -1.90 -1.74 -2.06 0.96", "O 159 (InGaZn2) 2.73 -2.23 -2.04 -1.93 -2.10 0.56", "O 166 (Ga2Zn) 2.78 5.25 5.74 5.30 5.92 0.44", "O 103 (InGa2) 2.85 5.54 5.19 4.80 5.41 0.33", "O 140 (Ga2Zn) 2.89 4.87 5.01 4.63 5.20 0.60", "O 142 (InGa2) 2.93 5.25 5.80 5.41 5.98 0.09", "Ga 26 (4 O) 2.95 19.7 -14.2 -14.2 -14.7 0.63", "O 100 (In2Ga) 3.17 6.22 6.34 5.79 6.60 0.28", "O 83 (InGaZn2) 3.29 2.59 2.49 2.18 2.60 0.62", "Zn 58 (4 O) 3.43 18.7 -17.7 -17.8 -18.3 0.97", "Ga 25 (4 O) 3.53 10.1 10.2 10.2 10.5 0.56", "In 8 (5 O) 3.80 -224 -221 -218 -232 0.25", "O 144 (InGaZn) 3.94 6.36 6.31 5.78 6.52 0.27"]}, "run_times": ["r²SCAN ground state, with core levels and field gradients, in VASP, 2 runs (168 atoms): 708 to 1,453 s each on 16 vCPUs (AMD EPYC, Intel Xeon).", "LAK ground state, with core levels and field gradients, in VASP (168 atoms): 1,105 s on 16 vCPUs (AMD EPYC).", "HSE06 ground state, with core levels and field gradients, in VASP (168 atoms): 3,648 s on 16 vCPUs (AMD EPYC)."]}